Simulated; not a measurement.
{"formula": "Cs2Li2NpTe4", "space_group": "C2/m", "property": "refractive index and optical absorption", "method": {"name": "r²SCAN+rVV10 by independent particles, moved to HSE06's gap, without excitons, local fields, phonons or spin–orbit coupling", "program": "dft", "known_error": "We have no test on magnets, and in our tests on 54 other crystals with direct gaps over 1.2 eV, it missed the refractive index measured below the gap by 3% on average."}, "notes": ["In a magnet one shift for all transitions is crude, and those within an ion's own shell, which colour many such crystals, are missing. With Np, spin–orbit coupling could lower the edge by anything from almost nothing to about 1.2 eV, and no value from this spectrum is corrected for that. If p, d or f levels of Np and Te form a band edge, spin–orbit coupling mixes them, which can brighten a weak or forbidden transition, though not one that parity forbids, and can shrink the spread between polarisations. r²SCAN+rVV10 misplaces the f levels of Np, so the transitions from or to them are unreliable.", "Spin–orbit coupling, which is left out, splits a partly filled f shell, and may change the gap and this spectrum markedly.", "The onsets share the error of HSE06's gap. We have no test on such magnets, and in our tests on four magnetic dioxides of actinides HSE06 missed the measured gap by 0.3 eV on average.", "The remaining notes are on the crystal's structure and ground state.", "A partly filled 5f shell has several states in r²SCAN, and a calculation can end in one that is up to 0.1 eV per atom above the lowest, with another gap and another ranking of the magnetic orders.", "The ground state's moments on neptunium are the spins alone, without the orbital moments that spin–orbit coupling brings. The real moments on neptunium, and their order, may be quite different, or they may vanish.", "With moments on an open 5f shell, the gap in r²SCAN+rVV10 was typically one to two thirds of HSE06's in our tests, both without spin–orbit coupling, which may narrow them.", "r²SCAN+rVV10 can choose the wrong magnetic order, or give one to a crystal that really has none."], "structure": {"cell": {"a": 16.715, "b": 4.6, "c": 8.731, "beta": 108.98}, "sites": [["Cs", "4i", 0.137, 0, 0.5639], ["Li", "4i", 0.3188, 0, 0.0142], ["Np", "2a", 0, 0, 0], ["Te", "4i", 0.1913, 0, 0.1639], ["Te", "4i", 0.4841, 0, 0.2264]], "relaxed_in": "r²SCAN+rVV10", "starting_structure": "a calculated one from the Alexandria database"}, "values": {"refractive_index_at_long_wavelengths": 2.46, "electronic_permittivity": 6.03, "refractive_index_at_589_nm": 2.46, "refractive_index_at_589_nm_by_polarisation": {"at 7° from a": 2.24, "at 40° from b": 2.5, "at 41° from c": 2.63}, "birefringence_at_long_wavelengths": 0.181, "birefringence_at_589_nm": 0.385, "abbe_number": null, "onset_of_direct_absorption_at_1_per_μm_eV": 1.6, "onset_above_band_gap_eV": 0.19, "onset_of_direct_absorption_at_10_per_μm_eV": 1.93, "direct_absorption_at_589_nm_per_μm": 12, "efficiency_of_an_ideal_solar_cell_0.5_μm_thick_by_direct_absorption_percent": 27.0}, "ground_state": {"method": "r²SCAN+rVV10", "program": "dft", "energy_above_hull_meV_per_atom": 0, "magnetic_order": "antiferromagnetic"}, "notes_on_the_results": {"notes": ["Every transition is moved up by 0.50 eV, which makes the least direct gap 1.48 eV, as in HSE06. The band gap in HSE06 is 1.41 eV, and without phonons nothing is absorbed between the two.", "The transition across r²SCAN+rVV10's least direct gap is weak: its Kane energy 2|p|²/m is 0.02 eV, as a mean over polarisations. The first transition at that point whose mean Kane energy is 1 eV or more lies 2.09 eV higher.", "Some polarisation reaches 1 per μm at 1.50 eV, and at 1.68 eV all of them do, a spread of 0.18 eV. The first polarisation lies at 35° from c and the last at 21° from b, 72° apart.", "Up to 8 eV, the mean ε₂, smoothed by 0.1 eV, has peaks of 3.1 at 2.0 eV, 5.3 at 4.1 eV and 7.5 at 6.5 eV.", "Light of 589 nm lies above the direct gap, so the index there is the real part of a complex one, which we haven't tested and which can change fast with the wavelength. The mean index doesn't rise from 656 nm to 486, where it is 2.83 and 2.55, so it has no Abbe number.", "Sunlight (AM1.5G) offers 32.6 mA/cm² above the band gap of 1.41 eV, of which a film 500 nm thick on a mirror, with no reflection at its front, absorbs 26.5 by direct transitions. With only the radiative loss of a perfect absorber with that gap, a film's efficiency would be 27.0%."]}, "run_times": {"this_property": ["HSE06 single point with band energies (18 atoms, 18 k-points, bands at 8 k-points, spin-polarised): 18 min on 32 vCPUs (AMD EPYC).", "PBEsol+U single point, with its SCF unconverged (18 atoms, 8 k-points, spin-polarised): 8.9 min on 4 vCPUs (AMD EPYC).", "PBEsol+U single point, 2 runs (18 atoms, 8 k-points, spin-polarised): 24 s to 9.6 min each on 4 vCPUs (AMD EPYC).", "PBEsol+U search for the lowest filling of the orbitals (18 atoms, 8 k-points, spin-polarised, light settings): 12 min on 4 vCPUs (AMD EPYC).", "HSE06 single point with band energies, with its SCF unconverged, 2 runs (18 atoms, 18 k-points, bands at 8 k-points, spin-polarised): 2.8 to 5.0 min each on 32 vCPUs (AMD EPYC).", "r²SCAN+rVV10 single point with independent-particle optics, 2 runs (18 atoms, 64 k-points, spin-polarised): 6.4 min (1 k-point for the optics, 55 empty bands) and 84 min (132 empty bands, k·p interpolation between the k-points) on 16 vCPUs.", "Together these used 40 vCPU-hours."]}}